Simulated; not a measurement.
{"film": "amorphous Ga₂O₃", "defect": "an oxygen vacancy", "method": "Plane-wave PAW DFT in VASP 6.6.1, with the potentials In_d, Ga_d_GW, Zn, O and H, at 450 eV, in a periodic amorphous cell of about 72 metal atoms, made self-consistent at the one k-point (¼, ¼, ¼). Each run begins with a rough one in PBEsol, which in a charged cell gives a BRMIX warning, as it starts from neutral atoms. Every run is a single point at a structure that r²SCAN relaxed in our DFT code, in a cell that a learned potential had quenched. A defect's structure is a minimum from a search about one site. It needn't be the lowest there, nor its charge the stable one. The cell has one defect for about 100 O, and a uniform background cancels any charge. Its O are matched to the perfect film's by the least movement, which also names any vacant site, and a distance from the defect is from the nearest of that site and its H. The O K edge is the absorption of X-rays by one O's 1s electron, in the dipole approximation, as the mean of three polarisations. The cell is made self-consistent, without spin, with a whole 1s electron or half of one taken from that O and from the cell, in the meta-GGA r²SCAN or LAK. With that density held, the empty levels are found at four special k-points. A line's energy is its level, plus the cost in total energy of the whole hole in the same functional, plus one constant for each method, which puts crystalline ZnO's highest peak at 537.6 eV, the median of seven published spectra, which span 1.1 eV. Lines are Gaussians, 1 eV wide at half height, and there are no vibrations or excitations of a second electron. Everything is for 528 to 548 eV. The edge is where the cross-section first reaches 0.25 Mb, the mean energy is weighted by it, and a peak is a maximum that stands out by 3% of the highest. An initial-state shift is the depth of r²SCAN's 1s level with no hole, less the mean in the perfect cell. For that, the levels of the half of the atoms that lie furthest from the defect are aligned with the perfect cell's. The O is the hydroxyl's, or at a vacancy the one within 4 Å whose level the vacancy changes most, up or down. It's compared with the O at the same site of the perfect film. A film's spectrum would be the mean over all its O. In, Ga and Zn count as bonded to O within 2.65, 2.35 and 2.5 Å, and to H within 2.45, 2.2 and 2.25, and H to O within 1.3.", "film's_making": "The film is modelled by 8 cubic, periodic and stoichiometric cells of 180 atoms, with no surface and no hydrogen of their own. A learned potential cooled each from a melt, at 10 K/ps from 1,900 to 700 K, at no pressure. r²SCAN relaxed the cells to zero pressure, though a cube keeps a shear stress of about 1 GPa, and aged them: it put a vacancy (neutral, and +2) or a proton at each O, or a hydride beside each metal atom, relaxed, undid that and relaxed again, and kept any form that was over 0.04 eV lower with no O–O or metal–metal bond. A wider search can still find lower ones. A sputtered or ALD film isn't made so, and its structure may differ.", "known_errors": "At three sites in r²SCAN with a whole hole, a 3×3×3 mesh in place of the four k-points changed the cross-section by 1% on average, and moved the edge and peaks by at most 0.1 eV, though a faint peak can come or go. No larger cell was tried, and no second code has repeated a spectrum.", "lab_check": "Six measured peaks of crystalline β-Ga₂O₃, In₂O₃ and Mg(OH)₂ were compared with our nearest ones. On the scale that we had fixed beforehand, from the highest peaks of ZnO and MgO, r²SCAN's with a whole hole were 1.0 eV off on average, or 30% of the peaks' spacing, which misses our bar of 15%. That matched different peaks of MgO, so after seeing the spectra we set the scale here on ZnO alone. On it the miss is 0.5 eV (15%) with a whole hole in either functional, which is no fresh test. Half a hole does as well on the oxides, but gives no separate first peak in the hydroxide. The heights weren't checked, and we found no measured spectrum of a film like these or of a defect.", "series": "O K edges: oxygen vacancies in amorphous Ga₂O₃", "cell": {"name": "cell 1, site 108", "atoms_with_no_defect": "Ga72 O108", "side_Å": 12.95, "film's_density_g/cm³": 5.26}, "charge": "0", "metals_about_the_vacant_site_in_the_perfect_film": "Ga3", "atoms_within_4_Å_of_the_defect_or_described_below,_by_their_numbers_in_this_cell,_xyz_in_Å": "the vacant site: 0.00 0.00 0.00; Ga 56: -1.05 -0.04 -0.46; Ga 55: 0.32 -0.68 1.48; O 98: -0.40 0.99 -1.97; O 148: 1.93 0.62 1.54; Ga 28: 1.38 1.36 -1.72; O 73: -2.54 0.81 0.40; O 161: -1.70 -1.59 -1.42; O 108: 1.08 2.68 -0.44; O 160: -1.86 -1.40 1.91; O 93: 0.90 -2.71 -1.10; O 91: 2.04 -0.25 -2.34; Ga 33: 1.49 2.42 1.33; O 89: 0.99 -2.49 1.65; O 149: -0.04 -0.10 3.26; Ga 1: -2.68 0.19 2.20; Ga 21: -0.89 -3.26 -1.17; Ga 62: 1.95 -3.32 0.28; Ga 34: 1.73 -2.17 -2.74", "O": "atom 160", "is": "the most changed O within 4 Å", "neighbours_(and_how_many_O_each_metal_has)": "Ga at 1.80 Å (4 O), Ga at 1.82 Å (4 O), Ga at 2.34 Å (4 O)", "from_the_defect_Å": 3.01, "in_the_perfect_film": "Ga at 1.84 Å (4 O), Ga at 1.86 Å (4 O), Ga at 2.03 Å (5 O)", "moved_from_there_Å": 0.18, "initial-state_shift_in_r²SCAN_eV": -0.51, "of_which_the_change_from_the_perfect_film_eV": -0.53, "absorption_in_the_perfect_film": {"cross-section_in_Mb_at_every_0.5_eV_from_528_eV": {"r²SCAN, whole hole": "0.00 0.00 0.00 0.00 0.00 0.00 0.00 0.01 0.04 0.14 0.40 0.80 1.09 1.09 0.97 0.96 0.95 0.90 0.89 0.81 0.68 0.63 0.67 0.73 0.78 0.70 0.54 0.44 0.39 0.35 0.33 0.33 0.31 0.32 0.38 0.44 0.46 0.44 0.40 0.37 0.35", "r²SCAN, half a hole": "0.00 0.00 0.00 0.00 0.00 0.00 0.00 0.01 0.05 0.14 0.30 0.55 0.78 0.87 0.94 1.04 1.07 1.09 1.09 0.96 0.84 0.81 0.87 0.99 1.03 0.91 0.73 0.61 0.53 0.46 0.43 0.37 0.35 0.41 0.50 0.55 0.54 0.49 0.44 0.41 0.41", "LAK, whole hole": "0.00 0.00 0.00 0.00 0.00 0.00 0.00 0.01 0.06 0.17 0.44 0.80 1.06 1.06 0.98 0.97 0.91 0.86 0.87 0.78 0.63 0.58 0.63 0.70 0.75 0.67 0.52 0.43 0.39 0.34 0.33 0.33 0.31 0.32 0.37 0.41 0.43 0.42 0.39 0.36 0.34"}, "peaks_in_eV_(and_Mb)": {"r²SCAN, whole hole": "534.2 (1.13), 540.0 (0.78), 545.9 (0.46)", "r²SCAN, half a hole": "536.8 (1.10), 539.9 (1.03), 545.7 (0.55)", "LAK, whole hole": "534.2 (1.10), 540.0 (0.75), 546.0 (0.43)"}, "edge_eV": {"r²SCAN, whole hole": 532.76, "r²SCAN, half a hole": 532.86, "LAK, whole hole": 532.69}, "mean_energy_eV": {"r²SCAN, whole hole": 538.89, "r²SCAN, half a hole": 539.34, "LAK, whole hole": 538.83}}, "absorption_with_the_defect": {"cross-section_in_Mb_at_every_0.5_eV_from_528_eV": {"r²SCAN, whole hole": "0.00 0.00 0.00 0.00 0.00 0.00 0.02 0.10 0.26 0.49 0.63 0.74 0.89 0.96 1.04 1.06 0.92 0.78 0.64 0.58 0.64 0.68 0.71 0.74 0.61 0.47 0.39 0.36 0.36 0.35 0.32 0.29 0.32 0.38 0.44 0.43 0.37 0.34 0.34 0.37 0.41", "r²SCAN, half a hole": "0.00 0.00 0.00 0.00 0.00 0.01 0.05 0.11 0.25 0.39 0.46 0.58 0.73 0.88 1.08 1.21 1.18 0.99 0.77 0.75 0.80 0.84 0.96 0.96 0.79 0.61 0.52 0.50 0.49 0.42 0.34 0.34 0.40 0.50 0.53 0.47 0.41 0.39 0.38 0.42 0.45", "LAK, whole hole": "0.00 0.00 0.00 0.00 0.00 0.00 0.03 0.13 0.29 0.50 0.61 0.73 0.91 1.00 1.04 0.99 0.87 0.74 0.61 0.55 0.60 0.63 0.68 0.71 0.58 0.45 0.38 0.36 0.36 0.35 0.31 0.29 0.32 0.37 0.41 0.40 0.35 0.34 0.34 0.36 0.39"}, "peaks_in_eV_(and_Mb)": {"r²SCAN, whole hole": "535.3 (1.07), 539.3 (0.74), 545.2 (0.45)", "r²SCAN, half a hole": "535.6 (1.22), 539.2 (0.99), 544.9 (0.54)", "LAK, whole hole": "535.0 (1.04), 539.3 (0.72), 545.1 (0.42)"}, "edge_eV": {"r²SCAN, whole hole": 531.98, "r²SCAN, half a hole": 532.01, "LAK, whole hole": 531.89}, "mean_energy_eV": {"r²SCAN, whole hole": 538.57, "r²SCAN, half a hole": 538.92, "LAK, whole hole": 538.5}}, "change_from_the_perfect_film_eV": {"edge": {"r²SCAN, whole hole": -0.78, "r²SCAN, half a hole": -0.86, "LAK, whole hole": -0.8}, "mean energy": {"r²SCAN, whole hole": -0.32, "r²SCAN, half a hole": -0.43, "LAK, whole hole": -0.33}}, "run_times": ["r²SCAN ground state, with core levels and field gradients, in VASP, 2 runs (179 to 180 atoms): 492 to 560 s each on 16 vCPUs (AMD EPYC).", "r²SCAN single point with a core hole, and its absorption at that density, in VASP, 2 runs (179 to 180 atoms): 1,983 to 2,065 s each on 16 vCPUs (AMD EPYC, Intel Xeon).", "r²SCAN single point with half a core hole, and its absorption at that density, in VASP, 2 runs (179 to 180 atoms): 1,775 to 2,043 s each on 16 vCPUs (AMD EPYC, Intel Xeon).", "LAK single point with a core hole, and its absorption at that density, in VASP, 2 runs (179 to 180 atoms): 2,330 to 2,777 s each on 16 vCPUs (AMD EPYC).", "LAK ground state, with core levels and field gradients, in VASP, 2 runs (179 to 180 atoms): 582 to 721 s each on 16 vCPUs (AMD EPYC, Intel Xeon)."]}